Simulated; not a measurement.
{"stack_from_the_bottom_up": "Ta-terminated rock-salt TaN(111) | NiAl(110)", "subject": "The electrical resistance and the adhesion of a clean, sharp join of two conductors, as at the floor of a via in a chip's wiring.", "series": ["Sharp joins of NiAl and rock-salt TaN (what changes is their faces or their orientation, and with those the strains of the match)", "Sharp joins with Ta-terminated rock-salt TaN(111) (what changes is the other conductor, and with it the match of the lattices)", "Sharp joins with NiAl(110) (what changes is the other conductor, and with it the match of the lattices)"], "method": {"structure": "Plane-wave PAW r²SCAN in our DFT code, at 0 K, with a smooth cutoff centred on 510 eV and no spin–orbit coupling. The slab has 168 atoms and 92 Å², with vacuum beyond it and a dipole correction. Its crystals share one plane lattice, at which each bulk was relaxed along the normal. Each lead's outer planes keep that bulk's spacing, and the upper ones move as one block. The rest was relaxed with 10 k-points in the plane and 0.2 eV of Gaussian smearing, without spin.", "search": "The learned potentials PET-MAD-XS and PET-MAD proposed forms, in 360 relaxations and short anneals. Those varied each crystal's translation and twin, and the number of each lead's atoms at its face (by whole formula units), which come from or go to its bulk. 2 of 2 independent searches ended within 0.01 J/m² of PET-MAD's lowest. r²SCAN relaxed 4 forms, and the lowest that kept both leads' crystals whole is given, whose start PET-MAD had put 0.02 J/m² over its own. The faces, their terminations and orientation, and the repeat were chosen, and not searched. The interfaces were kept sharp, so mixing and reaction weren't tried. A separate search, which let N move, follows the structure.", "resistance": "Landauer transmission at zero bias between two semi-infinite perfect crystals, from plane-wave PAW DFT in our DFT code, in r²SCAN, PBEsol, LAK (the meta-GGA of Lebeda, Aschebrock and Kümmel) and PBEsol+SOC (with spin–orbit coupling), all on one structure. The junction's potential comes from a slab of 347 atoms, with about 15 Å or more of each crystal, k-points that span 38 Å or more, a Gaussian smearing of 0.1 eV and no search for lower electronic states. Each crystal's potential comes from a bulk run of its own. The plane waves fade out smoothly around 510 eV in r²SCAN, 480 eV in PBEsol, 570 eV in LAK and 480 eV in PBEsol+SOC. The conductance per area, G, is averaged over the electrons' energies at 300 K, with the atoms at rest, and is summed over 50 inequivalent k-points in r²SCAN, on a fixed mesh of 12×8. With G₁ and G₂ the perfect crystals' ballistic conductances, the specific resistance is 1/G − (1/G₁ + 1/G₂)/2, a formula that takes the arriving electrons' directions to be randomised. 1 fΩ m² is 10⁻¹⁵ Ω m².", "adhesion": "The work of adhesion parts two materials. A bare lead is left with a perfect, pure face, for which any atoms come from or go to its bulk. Each half keeps the stack's plane lattice, and was shaken and relaxed by r²SCAN, with no search for reconstructions. The energies are single points with 20 k-points and 0.15 eV of smearing, extrapolated to none, each with a search for lower electronic states, which tries other magnetic orders in r²SCAN only. PBEsol and RPBE use r²SCAN's structures, scaled evenly to their own mean volume of the two leads."}, "checks_and_errors": {"resistance": "This method missed its lab check. On sharp joins of 27 pairs of elemental metals, the main method differed from the resistances measured in cold, mostly sputtered multilayers by a factor of 1.8 on average, with 16 too high, and several off by over threefold. A magnet counted by a quarter of the sum of its two spins' resistances. Without the 4 pairs that mix most in those samples the mean factor was 1.6. Where two pairs' measurements differ by over 75%, it ordered them rightly 83% of the time. Through a layer of h-BN it was many orders of magnitude under the one measurement, whose transferred sheet may not have been in clean contact. We found no usable measurement for a conducting liner, a residue or a compound's join. As a second code, SIESTA with TBtrans repeated 88 of our smaller junctions in PBEsol, on the same structures and by the same formula. Of those, 53 had a liner or residue, and 81 were drawn at random. It gave no result on 2 more. It hadn't finished 2 more. Our DFT code's whole resistance differed from SIESTA's by a median 1.9%, and by at most 17%.", "adhesion": "Works of adhesion missed our lab check, on 12 similar pairs, nearly all with Cu. Clean cells at 0 K differed from the measurements, most of which were made hot, by 99% of their size on average (10 too high).", "our_tests_of_these_stacks": "In 12 stacks, longer leads with refined k-points moved the resistance by under 4%, but by 9% through graphene. In eight, denser k-points moved the work by under 1%. Relaxing 4 Å more of each lead moved the work by up to 3%, and the resistance by up to 4% in six joins and by 5, 9 and 21% through three crystalline films. In 12 joins drawn at random, a search of twice the effort from another seed found a form over 0.01 J/m² lower once, by 0.02 J/m². Another orientation can change both values far more. ", "limits": "A real join is often rough, mixed or contaminated. A small repeat has no widely spaced misfit dislocations, and fixes the crystals' orientation and strain. Rock-salt TaN is an exception to that test of the relaxed depth. The given work keeps TaN's Ta face ideal, both in the stack and bare, though the bare face is only a local minimum. "}, "layers_in_r²SCAN": {"lower TaN": {"crystal": "rock salt", "surface_cells": 11, "principal_strains_in_the_plane_percent": [1.8, -1.4], "strain_along_the_normal_percent": -0.3}, "upper NiAl": {"crystal": "CsCl type", "surface_cells": 8, "principal_strains_in_the_plane_percent": [1.4, -1.8], "strain_along_the_normal_percent": 0.4, "least_angle_between_its_closest_rows_of_metal_atoms_and_those_of_the_crystal_below_deg": 8}, "atoms_added_to_the_lower_and_the_upper_lead's_perfect_face": [0, 0]}, "resistance": {"by_method": {"r²SCAN": {"conductance_per_fOhm_m2": 0.4209, "perfect_crystal's_ballistic_conductance_per_fOhm_m2": {"lower TaN": 1.67, "upper NiAl": 1.03}, "percent_of_channels_reflected": {"lower TaN": 74.8, "upper NiAl": 59.2}, "percent_that_must_reflect_for_want_of_a_channel_at_the_same_wavevector_of_this_cell": {"lower TaN": 38.0, "upper NiAl": 0.0}, "change_in_the_resistance_on_every_other_k_point_percent": -0.4}, "PBEsol": {"conductance_per_fOhm_m2": 0.4315, "perfect_crystal's_ballistic_conductance_per_fOhm_m2": {"lower TaN": 1.67, "upper NiAl": 1.04}, "percent_of_channels_reflected": {"lower TaN": 74.2, "upper NiAl": 58.3}, "percent_that_must_reflect_for_want_of_a_channel_at_the_same_wavevector_of_this_cell": {"lower TaN": 38.0, "upper NiAl": 0.0}, "change_in_the_resistance_on_every_other_k_point_percent": 0.5}, "LAK": {"conductance_per_fOhm_m2": 0.415, "perfect_crystal's_ballistic_conductance_per_fOhm_m2": {"lower TaN": 1.66, "upper NiAl": 1.03}, "percent_of_channels_reflected": {"lower TaN": 75.1, "upper NiAl": 59.7}, "percent_that_must_reflect_for_want_of_a_channel_at_the_same_wavevector_of_this_cell": {"lower TaN": 38.0, "upper NiAl": 0.0}, "change_in_the_resistance_on_every_other_k_point_percent": -1.2}, "PBEsol+SOC": {"conductance_per_fOhm_m2": 0.4175, "perfect_crystal's_ballistic_conductance_per_fOhm_m2": {"lower TaN": 1.56, "upper NiAl": 1.03}, "percent_of_channels_reflected": {"lower TaN": 73.3, "upper NiAl": 59.6}, "percent_that_must_reflect_for_want_of_a_channel_at_the_same_wavevector_of_this_cell": {"lower TaN": 34.0, "upper NiAl": 0.0}, "change_in_the_resistance_on_every_other_k_point_percent": 0.5}}, "range_across_methods_as_percent_of_their_mean": 5.5, "what_it_adds_to_a_via_of_10_by_10_nm_in_r²SCAN_ohm": 15.9, "specific_resistance_if_the_join_scattered_every_electron_at_random_from_r²SCAN's_leads_fOhm_m2": 0.784, "from_a_separate_search_with_only_the_TaN's_outer_two_planes_free": {"form": "It's that search's lowest form with whole leads, and its interface may differ from the given form's.", "atoms_added_to_the_lower_and_the_upper_lead's_perfect_face": [0, 0]}}, "adhesion": {"lower TaN | upper NiAl": {"work_of_adhesion_J_m2": {"r²SCAN": 4.06, "PBEsol": 4.19, "RPBE": 3.44}, "work_functions_of_the_parted_faces_in_r²SCAN_eV": {"lower half": 4.94, "upper half": 4.85}}}, "with_copper_for_comparison": {"Ta-terminated rock-salt TaN(111) | Cu(111)": {"work_of_adhesion_J_m2": {"r²SCAN": 3.99, "PBEsol": 4.25, "RPBE": 3.27}, "notes": ["These values are for the TaN's ideal Ta face. The lowest form that we found with N moved out from beneath such a face (2 N, where each plane has 9 sites) is 0.26 J/m² lower in r²SCAN (6% of that interface's work). Its resistance in fΩ m² is 1.72 in r²SCAN, 1.6 in PBEsol and 1.77 in LAK. Parting that form where it has such N takes 3.04 J/m² in r²SCAN, counted to bare TaN that keeps the moved N, and not to the ideal bare face, which mostly lies higher.", "It's that search's lowest form with whole leads, and its interface may differ from the given form's."]}, "Cu(111) | NiAl(110)": {"work_of_adhesion_J_m2": {"r²SCAN": 2.78, "PBEsol": 2.93, "RPBE": 2.12}}}, "bonds_and_charges_in_r²SCAN": {"lower TaN | upper NiAl": {"spacing_of_the_two_first_layers_A": 2.28, "their_ranges_of_heights_A": [0.38, 0.67], "pairs_of_the_two_materials": {"N-Al": {"shortest_A": 3.58}, "N-Ni": {"shortest_A": 3.4}, "Ta-Al": {"shortest_A": 2.63, "within_3.19_A": {"per_nm2": 20.6, "mean_A": 2.87}}, "Ta-Ni": {"shortest_A": 2.47, "within_3.3_A": {"per_nm2": 19.5, "mean_A": 2.76}}}, "atoms_at_the_interface": {"lower TaN": {"Ta": {"atoms": 11}}, "upper NiAl": {"Ni": {"atoms": 8}, "Al": {"atoms": 8}}}}, "the leads' deeper relaxed planes": {"lower TaN": {"N": {"atoms": 22}, "Ta": {"atoms": 22}}, "upper NiAl": {"Ni": {"atoms": 16}, "Al": {"atoms": 16}}}}, "notes": ["These values are for the TaN's ideal Ta face. The lowest form that we found with N moved out from beneath such a face (2 N, where each plane has 11 sites) is 0.15 J/m² lower in r²SCAN (4% of that interface's work). Its resistance in fΩ m² is 1.9 in r²SCAN, 1.75 in PBEsol and 1.98 in LAK. Parting that form where it has such N takes 3.30 J/m² in r²SCAN, counted to bare TaN that keeps the moved N, and not to the ideal bare face, which mostly lies higher."], "structure": {"about": "The relaxed slab. Its first 33 atoms and its next 32 are perfect crystal, which the lower and the upper lead continue.", "cell_A": [[8.1626, 0.0, 0.0], [0.2938, 11.3244, 0.0], [0.0, 0.0, 33.0]], "atoms_A": [["N", 4.44, 4.166, 9.03], ["N", 3.778, 7.254, 9.03], ["N", 3.116, 10.343, 9.03], ["N", 2.16, 2.107, 9.03], ["N", 1.499, 5.195, 9.03], ["N", 0.837, 8.284, 9.03], ["N", 8.044, 0.048, 9.03], ["N", 7.382, 3.136, 9.03], ["N", 6.72, 6.225, 9.03], ["N", 6.058, 9.313, 9.03], ["N", 5.102, 1.077, 9.03], ["Ta", 2.68, 3.831, 7.765], ["Ta", 2.018, 6.919, 7.765], ["Ta", 1.356, 10.008, 7.765], ["Ta", 0.4, 1.772, 7.765], ["Ta", 7.901, 4.86, 7.765], ["Ta", 7.239, 7.949, 7.765], ["Ta", 6.577, 11.037, 7.765], ["Ta", 5.621, 2.801, 7.765], ["Ta", 4.959, 5.89, 7.765], ["Ta", 4.297, 8.978, 7.765], ["Ta", 3.342, 0.742, 7.765], ["N", 3.199, 5.555, 6.5], ["N", 2.537, 8.643, 6.5], ["N", 1.582, 0.407, 6.5], ["N", 0.92, 3.496, 6.5], ["N", 0.258, 6.584, 6.5], ["N", 7.758, 9.673, 6.5], ["N", 6.803, 1.437, 6.5], ["N", 6.141, 4.525, 6.5], ["N", 5.479, 7.614, 6.5], ["N", 4.817, 10.702, 6.5], ["N", 3.861, 2.466, 6.5], ["Ni", 2.27, 3.487, 23.841], ["Ni", 6.351, 3.487, 23.841], ["Ni", 2.343, 6.318, 23.841], ["Ni", 6.424, 6.318, 23.841], ["Ni", 2.416, 9.149, 23.841], ["Ni", 6.498, 9.149, 23.841], ["Ni", 2.196, 0.656, 23.841], ["Ni", 6.277, 0.656, 23.841], ["Al", 0.266, 4.902, 23.841], ["Al", 4.347, 4.902, 23.841], ["Al", 0.339, 7.734, 23.841], ["Al", 4.42, 7.734, 23.841], ["Al", 0.412, 10.565, 23.841], ["Al", 4.494, 10.565, 23.841], ["Al", 0.192, 2.071, 23.841], ["Al", 4.273, 2.071, 23.841], ["Ni", 0.229, 3.487, 25.873], ["Ni", 4.31, 3.487, 25.873], ["Ni", 0.302, 6.318, 25.873], ["Ni", 4.384, 6.318, 25.873], ["Ni", 0.376, 9.149, 25.873], ["Ni", 4.457, 9.149, 25.873], ["Ni", 0.155, 0.656, 25.873], ["Ni", 4.237, 0.656, 25.873], ["Al", 6.388, 4.902, 25.873], ["Al", 2.306, 4.902, 25.873], ["Al", 6.461, 7.734, 25.873], ["Al", 2.38, 7.734, 25.873], ["Al", 6.534, 10.565, 25.873], ["Al", 2.453, 10.565, 25.873], ["Al", 6.314, 2.071, 25.873], ["Al", 2.233, 2.071, 25.873], ["Ta", 6.133, 0.047, 15.445], ["Ta", 5.584, 3.04, 15.396], ["Ta", 4.991, 5.996, 15.45], ["Ta", 4.182, 9.069, 15.685], ["Ta", 3.262, 0.878, 15.339], ["Ta", 2.613, 3.875, 15.39], ["Ta", 1.96, 6.962, 15.484], ["Ta", 1.292, 10.125, 15.305], ["Ta", 0.268, 1.942, 15.479], ["Ta", 7.855, 5.008, 15.407], ["Ta", 7.286, 8.068, 15.323], ["N", 6.857, 1.577, 14.067], ["N", 6.146, 4.602, 14.016], ["N", 5.393, 7.841, 14.316], ["N", 4.851, 10.596, 14.23], ["N", 3.844, 2.637, 14.139], ["N", 3.219, 5.709, 14.241], ["N", 2.613, 8.625, 14.182], ["N", 1.433, 0.66, 14.15], ["N", 0.831, 3.64, 14.211], ["N", 0.315, 6.6, 14.068], ["N", 7.575, 9.941, 14.304], ["Ta", 4.988, 1.146, 13.121], ["Ta", 4.24, 4.366, 12.852], ["Ta", 3.878, 7.335, 12.848], ["Ta", 3.029, 10.495, 13.135], ["Ta", 2.029, 2.375, 12.887], ["Ta", 1.593, 5.209, 12.853], ["Ta", 0.726, 8.457, 13.044], ["Ta", 8.01, 0.01, 12.769], ["Ta", 7.439, 3.243, 12.767], ["Ta", 6.575, 6.427, 12.989], ["Ta", 6.121, 9.347, 12.844], ["N", 5.539, 2.87, 11.788], ["N", 5.04, 5.855, 11.521], ["N", 4.249, 9.2, 11.758], ["N", 3.279, 0.85, 11.798], ["N", 2.743, 3.799, 11.395], ["N", 1.967, 7.105, 11.813], ["N", 1.488, 9.95, 11.657], ["N", 0.412, 1.731, 11.55], ["N", 7.853, 5.098, 11.761], ["N", 7.322, 7.904, 11.552], ["N", 6.428, 11.205, 11.692], ["Ta", 3.986, 2.366, 10.33], ["Ta", 3.109, 5.7, 10.402], ["Ta", 2.68, 8.602, 10.342], ["Ta", 1.672, 0.33, 10.34], ["Ta", 0.819, 3.593, 10.399], ["Ta", 0.423, 6.538, 10.342], ["Ta", 7.748, 9.774, 10.505], ["Ta", 6.694, 1.578, 10.364], ["Ta", 6.291, 4.45, 10.345], ["Ta", 5.374, 7.712, 10.441], ["Ta", 4.699, 10.87, 10.366], ["Ni", 0.269, 3.659, 17.561], ["Ni", 4.24, 3.489, 17.58], ["Ni", 0.215, 6.441, 17.588], ["Ni", 4.215, 6.411, 17.759], ["Ni", 0.358, 9.024, 17.53], ["Ni", 4.464, 9.162, 18.144], ["Ni", 0.151, 0.328, 17.471], ["Ni", 4.395, 0.608, 17.659], ["Al", 6.29, 4.88, 17.708], ["Al", 2.223, 5.061, 17.761], ["Al", 6.285, 7.666, 17.777], ["Al", 2.401, 7.9, 17.914], ["Al", 6.538, 10.37, 17.88], ["Al", 2.599, 10.593, 17.701], ["Al", 6.465, 1.973, 17.712], ["Al", 2.183, 2.071, 17.635], ["Ni", 6.35, 3.472, 19.731], ["Ni", 2.27, 3.472, 19.698], ["Ni", 6.424, 6.282, 19.785], ["Ni", 2.338, 6.324, 19.828], ["Ni", 6.46, 9.097, 19.878], ["Ni", 2.44, 9.214, 19.886], ["Ni", 6.303, 0.674, 19.772], ["Ni", 2.198, 0.678, 19.717], ["Al", 4.33, 4.886, 19.735], ["Al", 0.251, 4.907, 19.714], ["Al", 4.403, 7.671, 19.923], ["Al", 0.319, 7.738, 19.751], ["Al", 4.515, 10.661, 19.891], ["Al", 0.428, 10.541, 19.711], ["Al", 4.282, 2.082, 19.692], ["Al", 0.212, 2.069, 19.668], ["Ni", 4.306, 3.471, 21.784], ["Ni", 0.236, 3.478, 21.8], ["Ni", 4.379, 6.26, 21.855], ["Ni", 0.328, 6.293, 21.786], ["Ni", 4.455, 9.167, 21.862], ["Ni", 0.366, 9.158, 21.772], ["Ni", 4.254, 0.712, 21.848], ["Ni", 0.146, 0.679, 21.767], ["Al", 2.304, 4.875, 21.8], ["Al", 6.396, 4.882, 21.795], ["Al", 2.37, 7.735, 21.844], ["Al", 6.47, 7.702, 21.845], ["Al", 2.445, 10.607, 21.834], ["Al", 6.547, 10.58, 21.828], ["Al", 2.228, 2.076, 21.775], ["Al", 6.326, 2.086, 21.795]]}, "forms_with_N_moved_into_an_interface": {"method": "A separate search moved N from the plane just beneath the Ta face into the interface, and left vacancies. An N counts as moved if it ends beyond the outer Ta plane's mean height. In 270 relaxations, the learned potentials PET-MAD-XS and PET-MAD varied how many moved, their places and the crystals' translation. r²SCAN relaxed their lowest form for 4 counts of moved N. N wasn't taken from deeper planes or dissolved in a neighbour, so a lower form may well exist, and no barrier was calculated. The single points, transmissions and partings are made as for the given form, and the last two only where this one is lower.", "r²SCAN_energy_over_the_lowest_ideal_form_on_the_relaxations'_k_points_J_m2": {"1 N": -0.05, "2 N": -0.14, "3 N": -0.12, "4 N": -0.07}, "the_lowest": {"form": "At lower TaN | upper NiAl, 2 N, for a plane's 11, lie 1.0 to 1.2 Å beyond the mean height of the TaN's outer Ta plane, and 1.9 to 2.0 Å from the nearest atom (Al or Ni) of the other material.", "single_point_energy_over_the_given_form_J_m2": {"r²SCAN": -0.15, "PBEsol": -0.13, "RPBE": -0.14}, "work_of_adhesion_with_the_moved_N_left_on_the_TaN_J_m2": {"lower TaN | upper NiAl": {"r²SCAN": 3.3, "PBEsol": 3.5, "RPBE": 2.7}}, "notes": ["Its work is counted to a bare face that keeps that N, whereas the given form's is counted to the ideal one. So it can be the smaller though this stack is lower, and a cut that takes the N from the TaN wasn't tried.", "The TaN's distortion and the other material's face can change too, so the changes in energy and resistance needn't be the moved N's alone."], "structure": {"about": "The relaxed slab. Its first 33 atoms and its next 32 are perfect crystal, which the lower and the upper lead continue.", "cell_A": [[8.1626, 0.0, 0.0], [0.2938, 11.3244, 0.0], [0.0, 0.0, 33.0]], "atoms_A": [["N", 4.44, 4.166, 9.03], ["N", 3.778, 7.254, 9.03], ["N", 3.116, 10.343, 9.03], ["N", 2.16, 2.107, 9.03], ["N", 1.499, 5.195, 9.03], ["N", 0.837, 8.284, 9.03], ["N", 8.044, 0.048, 9.03], ["N", 7.382, 3.136, 9.03], ["N", 6.72, 6.225, 9.03], ["N", 6.058, 9.313, 9.03], ["N", 5.102, 1.077, 9.03], ["Ta", 2.68, 3.831, 7.765], ["Ta", 2.018, 6.919, 7.765], ["Ta", 1.356, 10.008, 7.765], ["Ta", 0.4, 1.772, 7.765], ["Ta", 7.901, 4.86, 7.765], ["Ta", 7.239, 7.949, 7.765], ["Ta", 6.577, 11.037, 7.765], ["Ta", 5.621, 2.801, 7.765], ["Ta", 4.959, 5.89, 7.765], ["Ta", 4.297, 8.978, 7.765], ["Ta", 3.342, 0.742, 7.765], ["N", 3.199, 5.555, 6.5], ["N", 2.537, 8.643, 6.5], ["N", 1.582, 0.407, 6.5], ["N", 0.92, 3.496, 6.5], ["N", 0.258, 6.584, 6.5], ["N", 7.758, 9.673, 6.5], ["N", 6.803, 1.437, 6.5], ["N", 6.141, 4.525, 6.5], ["N", 5.479, 7.614, 6.5], ["N", 4.817, 10.702, 6.5], ["N", 3.861, 2.466, 6.5], ["Ni", 7.515, 11.014, 23.847], ["Ni", 3.433, 11.014, 23.847], ["Ni", 7.294, 2.521, 23.847], ["Ni", 3.213, 2.521, 23.847], ["Ni", 7.368, 5.352, 23.847], ["Ni", 3.287, 5.352, 23.847], ["Ni", 7.441, 8.183, 23.847], ["Ni", 3.36, 8.183, 23.847], ["Al", 5.217, 1.105, 23.847], ["Al", 1.136, 1.105, 23.847], ["Al", 5.29, 3.936, 23.847], ["Al", 1.209, 3.936, 23.847], ["Al", 5.364, 6.767, 23.847], ["Al", 1.283, 6.767, 23.847], ["Al", 5.437, 9.598, 23.847], ["Al", 1.356, 9.598, 23.847], ["Ni", 5.474, 11.014, 25.88], ["Ni", 1.393, 11.014, 25.88], ["Ni", 5.254, 2.521, 25.88], ["Ni", 1.172, 2.521, 25.88], ["Ni", 5.327, 5.352, 25.88], ["Ni", 1.246, 5.352, 25.88], ["Ni", 5.401, 8.183, 25.88], ["Ni", 1.319, 8.183, 25.88], ["Al", 3.176, 1.105, 25.88], ["Al", 7.258, 1.105, 25.88], ["Al", 3.25, 3.936, 25.88], ["Al", 7.331, 3.936, 25.88], ["Al", 3.323, 6.767, 25.88], ["Al", 7.405, 6.767, 25.88], ["Al", 3.397, 9.598, 25.88], ["Al", 7.478, 9.598, 25.88], ["Ta", 6.63, 11.025, 15.35], ["Ta", 5.665, 2.812, 15.453], ["Ta", 5.044, 5.994, 15.418], ["Ta", 4.408, 8.969, 15.4], ["Ta", 3.371, 0.668, 15.414], ["Ta", 2.731, 3.73, 15.311], ["Ta", 2.087, 6.904, 15.283], ["Ta", 1.422, 9.938, 15.392], ["Ta", 0.43, 1.739, 15.431], ["Ta", 7.971, 4.926, 15.342], ["Ta", 7.332, 8.021, 15.364], ["N", 6.907, 1.372, 14.099], ["N", 6.197, 4.504, 14.171], ["N", 5.536, 7.649, 14.072], ["N", 4.917, 10.652, 14.098], ["N", 3.907, 2.483, 16.536], ["N", 3.356, 5.555, 14.115], ["N", 2.71, 8.59, 14.086], ["N", 1.511, 0.399, 14.142], ["N", 0.909, 3.467, 14.138], ["N", 0.413, 6.623, 16.401], ["N", 7.846, 9.72, 14.049], ["Ta", 4.989, 1.243, 13.087], ["Ta", 4.423, 4.014, 13.021], ["Ta", 3.858, 7.239, 12.665], ["Ta", 3.078, 10.404, 13.031], ["Ta", 2.294, 2.148, 13.027], ["Ta", 1.452, 5.309, 13.019], ["Ta", 0.843, 8.13, 13.003], ["Ta", 8.06, 0.012, 12.633], ["Ta", 7.331, 3.064, 12.892], ["Ta", 6.877, 6.274, 13.038], ["Ta", 6.161, 9.272, 12.74], ["N", 5.623, 2.813, 11.603], ["N", 5.096, 5.741, 11.693], ["N", 4.314, 9.118, 11.659], ["N", 3.348, 0.731, 11.741], ["N", 2.701, 3.828, 11.623], ["N", 1.987, 6.916, 11.611], ["N", 1.487, 9.845, 11.683], ["N", 0.511, 1.845, 11.621], ["N", 7.927, 4.839, 11.778], ["N", 7.345, 7.874, 11.545], ["N", 6.429, 11.143, 11.69], ["Ta", 3.929, 2.322, 10.341], ["Ta", 3.262, 5.624, 10.366], ["Ta", 2.684, 8.597, 10.332], ["Ta", 1.651, 0.328, 10.353], ["Ta", 0.856, 3.593, 10.336], ["Ta", 0.296, 6.406, 10.317], ["Ta", 7.815, 9.773, 10.445], ["Ta", 6.817, 1.41, 10.374], ["Ta", 6.318, 4.544, 10.324], ["Ta", 5.441, 7.562, 10.396], ["Ta", 4.761, 10.811, 10.322], ["Ni", 5.341, 10.909, 17.598], ["Ni", 1.148, 0.111, 17.447], ["Ni", 5.218, 2.515, 18.048], ["Ni", 1.201, 2.627, 17.726], ["Ni", 5.429, 5.242, 17.787], ["Ni", 1.362, 5.249, 17.558], ["Ni", 5.531, 8.202, 17.583], ["Ni", 1.285, 8.041, 17.62], ["Al", 3.202, 1.181, 18.006], ["Al", 7.109, 1.1, 17.709], ["Al", 3.352, 3.987, 17.915], ["Al", 7.299, 3.771, 17.73], ["Al", 3.505, 6.819, 17.667], ["Al", 7.308, 6.639, 17.833], ["Al", 3.208, 9.693, 17.707], ["Al", 7.587, 9.699, 17.652], ["Ni", 3.424, 10.932, 19.827], ["Ni", 7.519, 11.009, 19.764], ["Ni", 3.215, 2.567, 19.895], ["Ni", 7.244, 2.48, 19.795], ["Ni", 3.308, 5.446, 19.801], ["Ni", 7.367, 5.308, 19.809], ["Ni", 3.332, 8.174, 19.743], ["Ni", 7.451, 8.22, 19.667], ["Al", 1.112, 1.117, 19.758], ["Al", 5.2, 1.024, 19.859], ["Al", 1.213, 3.963, 19.771], ["Al", 5.293, 3.965, 19.908], ["Al", 1.278, 6.759, 19.742], ["Al", 5.372, 6.79, 19.768], ["Al", 1.34, 9.603, 19.689], ["Al", 5.429, 9.571, 19.707], ["Ni", 1.397, 10.996, 21.797], ["Ni", 5.455, 10.963, 21.828], ["Ni", 1.182, 2.519, 21.795], ["Ni", 5.237, 2.505, 21.859], ["Ni", 1.213, 5.369, 21.8], ["Ni", 5.34, 5.4, 21.854], ["Ni", 1.298, 8.187, 21.804], ["Ni", 5.412, 8.195, 21.8], ["Al", 7.257, 1.089, 21.824], ["Al", 3.166, 1.086, 21.839], ["Al", 7.331, 3.923, 21.836], ["Al", 3.242, 3.974, 21.85], ["Al", 7.405, 6.788, 21.791], ["Al", 3.312, 6.79, 21.823], ["Al", 7.479, 9.594, 21.787], ["Al", 3.383, 9.568, 21.82]]}}}, "run_times": ["r²SCAN relaxation of a bulk crystal, in our DFT code, 2 runs (2 atoms): 6 to 10 s each on 8 vCPUs (AMD EPYC).", "r²SCAN relaxation of the bulk crystals on their common plane lattice, in our DFT code (2 atoms): 106 s on 16 vCPUs (Intel Xeon 6975P-C).", "search for the stack's forms with the learned potentials PET-MAD-XS and PET-MAD, 4 runs (168 atoms): 918 to 1,283 s each on 16 vCPUs (AMD EPYC).", "r²SCAN relaxation of the stack, in our DFT code, 10 runs (166 to 168 atoms): 29 to 105 s each on one H100.", "r²SCAN single point of a strained bulk crystal, in our DFT code (2 atoms): 101 s on 16 vCPUs (Intel Xeon).", "r²SCAN single point, in our DFT code, 2 runs (88 to 168 atoms): 1,309 to 5,204 s each on 32 vCPUs (AMD EPYC 9755, Intel Xeon).", "r²SCAN relaxation of one of the parted halves, in our DFT code, 2 runs (80 to 88 atoms): 77 to 847 s each on 16 vCPUs (AMD EPYC, Intel Xeon).", "r²SCAN single point, in our DFT code, in which at least one calculation stopped for want of memory, 2 runs: 529 to 728 s each on 16 vCPUs (AMD EPYC, Intel Xeon).", "PBEsol relaxation of a bulk crystal, in our DFT code, 2 runs (2 atoms): 7 to 12 s each on 16 vCPUs (AMD EPYC).", "PBEsol single point, in our DFT code, in which at least one calculation stopped for want of memory, 2 runs: 166 to 230 s each on 16 vCPUs (AMD EPYC, Intel Xeon).", "PBEsol single point, in our DFT code, 3 runs (88 to 168 atoms): 28 to 53 s each on one H100.", "RPBE relaxation of a bulk crystal, in our DFT code, 2 runs (2 atoms): 10 to 11 s each on 16 vCPUs (AMD EPYC).", "RPBE single point, in our DFT code, in which at least one calculation stopped for want of memory, 2 runs: 189 to 226 s each on 16 vCPUs (AMD EPYC, AMD EPYC 9R45).", "RPBE single point, in our DFT code, 3 runs (88 to 168 atoms): 30 to 58 s each on one H100.", "r²SCAN single point, in our DFT code, 2 runs (80 atoms): 536 to 774 s each on 16 vCPUs (AMD EPYC).", "PBEsol single point, in our DFT code, 2 runs (80 atoms): 243 to 259 s each on 16 vCPUs (AMD EPYC).", "RPBE single point, in our DFT code, 2 runs (80 atoms): 393 to 437 s each on 16 vCPUs (AMD EPYC, Intel Xeon).", "PBEsol single point, in our DFT code (168 atoms): 856 s on 32 vCPUs (AMD EPYC).", "RPBE single point, in our DFT code (168 atoms): 1,050 s on 32 vCPUs (AMD EPYC).", "r²SCAN transmission in our DFT code, 3 runs (314 to 347 atoms): 199 to 221 s each on one H100.", "PBEsol transmission in our DFT code, 3 runs (314 to 347 atoms): 164 to 201 s each on one H100.", "LAK transmission in our DFT code, 3 runs (314 to 347 atoms): 210 to 276 s each on one H100.", "transmission in our DFT code, with no result as it ran out of memory: 294 s on one H100.", "PBEsol+SOC transmission in our DFT code, in which at least one calculation stopped for want of memory: 3 s on 32 vCPUs (AMD EPYC).", "PBEsol+SOC transmission in our DFT code, 2 runs (314 to 347 atoms): 1,314 to 1,594 s each on one H100.", "search for forms with N moved into an interface with the learned potentials PET-MAD-XS and PET-MAD (168 atoms): 869 s on 16 vCPUs (AMD EPYC).", "r²SCAN single point, in our DFT code, 3 runs (88 to 168 atoms): 75 to 104 s each on one H100.", "r²SCAN relaxation of one of the parted halves, in our DFT code, 2 runs (80 to 88 atoms): 11 to 20 s each on one H100.", "r²SCAN relaxation of the stack, in our DFT code (168 atoms): 777 s on 32 vCPUs (Intel Xeon)."]}